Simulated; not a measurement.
{"formula": "ScAu", "space_group": "Pm-3m", "property": "dilute substitutional solute", "of": {"solute": "Se"}, "method": {"name": "r²SCAN supercell, relaxed in a fixed cell and corrected for its strain", "program": "dft", "known_error": "In pure non-magnetic metals, plain r²SCAN missed 22 measured heats of solution by 0.13 eV on average and up to 0.5, 32 changes of volume by 0.6 Å³ and up to 3.8, with transition metals' the worst, and 18 bindings with a vacancy by 0.07 eV and up to 0.2, and all three heats at saturation were 0.3 to 0.7 eV too high; no compound was checked."}, "notes": ["One atom of Se took the place of one of Au or Sc in a supercell of 54 atoms that repeats every 10.2 Å, and the atoms were relaxed in the fixed cell. Each of two unlike sites was calculated.", "The values leave out spin–orbit coupling."], "values": {"replaces": "Au", "heat_of_solution_from_its_element_eV": -2.16, "chemical_potential_of_the_replaced_atom_for_that_heat_from_its_element_eV": -1.28, "heat_of_solution_at_saturation_eV": 1.07, "change_of_volume_Å3_per_solute_atom": 0.0, "strongest_binding_with_a_neighbouring_vacancy_that_is_not_rare_at_that_chemical_potential_eV": 0.16, "that_vacancy_is_of": "Au"}, "structure": {"cell": {"a": 3.384}, "sites": [["Sc", "1a", 0, 0, 0], ["Au", "1b", 0.5, 0.5, 0.5]], "relaxed_in": "r²SCAN", "starting_structure": "a measured one from the Crystallography Open Database"}, "ground_state": {"method": "r²SCAN", "program": "dft", "energy_above_hull_meV_per_atom": 0, "magnetic_order": "none"}, "notes_on_the_results": {"notes": ["Its heat of solution on Au is −2.16 eV, counted from trigonal Se (space group P3_121), so dissolving it gives off heat. That is for the growth of the host that favours the solute most, with a chemical potential, counted from the element at 0 K, of −1.28 eV for Au, in equilibrium with solid Sc₂Au from the Materials Project. The heat would be −0.73 eV on Sc, in the growth that favours each. So those differences needn't be site preferences. The Se prefers the site of Au to that of Sc by 1.80 eV where the host is grown poorest in Au, and the site of Au to that of Sc by 1.06 eV where it is poorest in Sc. At saturation the heat on Au is 1.07 eV, with chemical potentials, counted from the elements at 0 K, of −3.24 eV for Se and −1.28 eV for Au, in equilibrium with solid ScSe (structure by analogy). That heat depends on how stable solid ScSe really is, for which only a predicted structure was used. The higher the heat at saturation, the less dissolves.", "With the Se on Au, relaxing moves the nearest atoms: 8 Sc by 0.05 Å inwards; 6 Au by 0.18 Å outwards. The Se stays on the site, and as nearest neighbours has 8 Sc at 2.89 Å and 6 Au at 3.57 Å. By the cell's stress and the host's bulk modulus, each atom of Se would hardly change the crystal's volume, by 0.0 Å³. This state has no moments, and no run started with one on the solute.", "On Sc the Se would change the volume by +0.4 Å³, and has 6 Sc at 3.00 Å and 8 Au at 3.30 Å.", "Its binding energy with a vacancy of Au at 3.38 Å is 0.16 eV, so they attract. There the Se, which is on Au, moves 0.36 Å towards the empty site. With other neighbours it is 0.43 eV for Sc at 2.93 Å. Each is counted from the solute and the vacancy in cells of their own, with every cell corrected for its strain. A lone vacancy takes 0.74 eV on Au and 1.36 eV on Sc, in the growth for which the heat of solution is given. A kind that takes over 0.3 eV more than the cheapest is rare, and its binding doesn't count. In the cell that gives the binding of 0.16 eV, one Sc lies 7.4 Å away, about as far as the supercell reaches, yet its bond to one Au, which is 5.9 Å from the defect, goes from 2.95 to 3.11 Å. So the distortion may be that of the defect and its copies together, and a lone one's may differ.", "No site between the atoms was calculated. Each cell was relaxed again after the Se, or a lone vacancy's neighbour, had been pushed 0.3 Å off its place, so that no symmetry could hold it. That gained no more than 0.02 eV. A lower form may still have been missed. Zero-point motion and the entropy of vibrations are left out."]}, "run_times": {"this_property": ["Choice of a supercell: 4 s on 16 vCPUs (AMD EPYC).", "r²SCAN single point (2 atoms, 3,456 k-points): 4 s on 4 vCPUs (AMD EPYC).", "r²SCAN single point, 2 runs (2 atoms, 3,456 k-points): 5 s each on 4 vCPUs (AMD EPYC).", "r²SCAN single point, 14 runs: from 23 s (54 atoms, 3×3×3 k-mesh, spin-polarised) to 97 s (54 atoms, 128 k-points) on 16 vCPUs (AMD EPYC), summing to 13 min.", "r²SCAN relaxation in a fixed cell, 18 runs (3×3×3 k-mesh): from 13 s (54 atoms, 4 steps) to 2.3 min (53 atoms, 5 steps) on 16 vCPUs (AMD EPYC), summing to 17 min.", "Together these used 7.9 vCPU-hours.", "Its runs, timed or not, include those on the perfect crystal, but not any shared ones behind its elements' energies and its competing phases."]}}